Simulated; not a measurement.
{"series": "added X (13.9 per nm², or 1 for each (1×1) cell of the unreconstructed face), on bare Ag(111)", "what_changes": "the halogen X", "about": "These values are gathered from the members' own records, and the series may have further members that aren't given here. A pair of members is compared in the methods that have both. The methods disagree on it if two put it in opposite orders, each by more than any stated margin, and it's otherwise too close to tell if one is within that margin. Signs are counted likewise. A percentage is null where the mean size is within the margin. Agreement between methods doesn't show that they're right.", "quantities": [{"quantity": "the mean energy of 1/2 X₂(g) → X(surface), in eV", "methods_and_checks": ["r²SCAN+rVV10, on the lowest structures that a search on learned potentials and DFT's relaxations found. A mean or a change counts from the starting surface. RPBE and rev-vdW-DF2 are single points on the r²SCAN+rVV10 structures and lattice, and of those only rev-vdW-DF2 has dispersion. The cell keeps the untreated lattice, so a modified layer can be strained. Energies have no zero-point, thermal or spin–orbit terms, and none is a barrier. Against measurements, r²SCAN+rVV10 overbound atoms on metals by a mean 12% of their bonds (28% for halogens), where RPBE erred by 5%, and its shifts of levels were off by 38%. Both missed our marks."], "members": [{"member": "F", "note": "Back bonds broken in the cell: 29. Added atoms that lie beneath a neighbour: 4. Atoms other than H, N, O, S and halogens that lie over 1.2 Å from the starting places that they best match: 6 Ag (up to 4.1 Å; 5 lifted by over 1.5 Å, and at most 2.3). New bonds among the surface's own atoms: 3 Ag–Ag.", "r²SCAN+rVV10": -2.55, "RPBE": -1.96, "rev-vdW-DF2": -2.21}, {"member": "Cl", "note": "Back bonds broken in the cell: 48. Added atoms that lie beneath a neighbour: 4. Atoms other than H, N, O, S and halogens that lie over 1.2 Å from the starting places that they best match: 12 Ag (up to 4.6 Å; 7 lifted by over 1.5 Å, and at most 4.3). With so many moved, another matching of the atoms could give far fewer broken and new bonds. New bonds among the surface's own atoms: 10 Ag–Ag.", "r²SCAN+rVV10": -1.52, "RPBE": -0.91, "rev-vdW-DF2": -1.24}, {"member": "Br", "note": "Back bonds broken in the cell: 44. Added atoms that lie beneath a neighbour: 9. Atoms other than H, N, O, S and halogens that lie over 1.2 Å from the starting places that they best match: 7 Ag (up to 5.9 Å; 7 lifted by over 1.5 Å, and at most 5.3). New bonds among the surface's own atoms: 2 Ag–Ag.", "r²SCAN+rVV10": -1.36, "RPBE": -0.78, "rev-vdW-DF2": -1.1}], "agreement": {"margin": 0.03, "all methods": {"on_each_member's_sign": {"agree": 3, "disagree": 0}, "on_each_pair's_order": {"agree": 3, "disagree": 0}}, "RPBE against r²SCAN+rVV10": {"on_each_member's_sign": {"agree": 3, "disagree": 0}, "on_each_pair's_order": {"agree": 3, "disagree": 0}, "mean_difference": 0.593, "mean_absolute_difference_as_percent_of_the_mean_size": 32.8, "mean_absolute_difference_in_changes_between_members_as_percent_of_their_mean_size": 2.5}, "rev-vdW-DF2 against r²SCAN+rVV10": {"on_each_member's_sign": {"agree": 3, "disagree": 0}, "on_each_pair's_order": {"agree": 3, "disagree": 0}, "mean_difference": 0.293, "mean_absolute_difference_as_percent_of_the_mean_size": 16.2, "mean_absolute_difference_in_changes_between_members_as_percent_of_their_mean_size": 6.7}}}, {"quantity": "the change of the work function, in eV", "methods_and_checks": ["r²SCAN+rVV10, on the lowest structures that a search on learned potentials and DFT's relaxations found. A mean or a change counts from the starting surface. RPBE and rev-vdW-DF2 are single points on the r²SCAN+rVV10 structures and lattice, and of those only rev-vdW-DF2 has dispersion. The cell keeps the untreated lattice, so a modified layer can be strained. Energies have no zero-point, thermal or spin–orbit terms, and none is a barrier. Against measurements, r²SCAN+rVV10 overbound atoms on metals by a mean 12% of their bonds (28% for halogens), where RPBE erred by 5%, and its shifts of levels were off by 38%. Both missed our marks. A rebuilt layer's shift of levels depends on the structure that its search ended in, which all the methods share. In 76 such layers a second search moved it by a mean 22% (0.24 eV) in r²SCAN+rVV10, and by up to 2 eV, with a change of sign. It moved 78 plain overlayers' shifts by a mean 4%, and seven of those by 0.05 to 0.5 eV."], "members": [{"member": "F", "r²SCAN+rVV10": 1.07, "RPBE": 1.06, "rev-vdW-DF2": 1.05}, {"member": "Cl", "r²SCAN+rVV10": 1.45, "RPBE": 1.4, "rev-vdW-DF2": 1.26}, {"member": "Br", "r²SCAN+rVV10": 1.4, "RPBE": 1.31, "rev-vdW-DF2": 1.13}], "agreement": {"margin": 0.03, "all methods": {"on_each_member's_sign": {"agree": 3, "disagree": 0}, "on_each_pair's_order": {"agree": 3, "disagree": 0}}, "RPBE against r²SCAN+rVV10": {"on_each_member's_sign": {"agree": 3, "disagree": 0}, "on_each_pair's_order": {"agree": 3, "disagree": 0}, "mean_difference": -0.05, "mean_absolute_difference_as_percent_of_the_mean_size": 3.8, "mean_absolute_difference_in_changes_between_members_as_percent_of_their_mean_size": 21.1}, "rev-vdW-DF2 against r²SCAN+rVV10": {"on_each_member's_sign": {"agree": 3, "disagree": 0}, "on_each_pair's_order": {"agree": 3, "disagree": 0}, "mean_difference": -0.16, "mean_absolute_difference_as_percent_of_the_mean_size": 12.2, "mean_absolute_difference_in_changes_between_members_as_percent_of_their_mean_size": 65.8}}}, {"quantity": "the energy to take off Ag(g), in eV", "methods_and_checks": ["r²SCAN+rVV10. Each value is one local removal from the lowest structure that a search found, with ligands from within 5 Å. What stays behind was only relaxed, so a value is an upper bound, and can jump by several eV between members with the atom that was within reach and how well its hole heals. All the methods share those structures, so their agreement doesn't make such a jump a trend in etching. None has been checked against a measurement. RPBE and rev-vdW-DF2 are single points on the r²SCAN+rVV10 structures and lattice, and of those only rev-vdW-DF2 has dispersion. The cell keeps the untreated lattice, so a modified layer can be strained. Energies have no zero-point, thermal or spin–orbit terms, and none is a barrier."], "members": [{"member": "F", "note": "Bonds cut: 8 Ag–Ag and 3 Ag–F.", "r²SCAN+rVV10": 3.39, "RPBE": 2.05, "rev-vdW-DF2": 2.98}, {"member": "Cl", "note": "Bonds cut: 2 Ag–Ag and 4 Ag–Cl.", "r²SCAN+rVV10": 3.41, "RPBE": 2.23, "rev-vdW-DF2": 2.91}, {"member": "Br", "note": "Bonds cut: 1 Ag–Ag and 5 Ag–Br. With the rest in its lowest known form it would be 3.29 eV in r²SCAN+rVV10.", "r²SCAN+rVV10": 3.59, "RPBE": 2.29, "rev-vdW-DF2": 3.05}], "agreement": {"margin": 0.03, "all methods": {"on_each_member's_sign": {"agree": 3, "disagree": 0}, "on_each_pair's_order": {"agree": 2, "disagree": 1}}, "RPBE against r²SCAN+rVV10": {"on_each_member's_sign": {"agree": 3, "disagree": 0}, "on_each_pair's_order": {"agree": 2, "disagree": 0, "too_close_to_tell": 1}, "mean_difference": -1.27, "mean_absolute_difference_as_percent_of_the_mean_size": 36.8, "mean_absolute_difference_in_changes_between_members_as_percent_of_their_mean_size": 80.0}, "rev-vdW-DF2 against r²SCAN+rVV10": {"on_each_member's_sign": {"agree": 3, "disagree": 0}, "on_each_pair's_order": {"agree": 2, "disagree": 0, "too_close_to_tell": 1}, "mean_difference": -0.483, "mean_absolute_difference_as_percent_of_the_mean_size": 14.0, "mean_absolute_difference_in_changes_between_members_as_percent_of_their_mean_size": 65.0}}}, {"quantity": "the energy to take off AgX(g), in eV", "methods_and_checks": ["r²SCAN+rVV10. Each value is one local removal from the lowest structure that a search found, with ligands from within 5 Å. What stays behind was only relaxed, so a value is an upper bound, and can jump by several eV between members with the atom that was within reach and how well its hole heals. All the methods share those structures, so their agreement doesn't make such a jump a trend in etching. None has been checked against a measurement. RPBE and rev-vdW-DF2 are single points on the r²SCAN+rVV10 structures and lattice, and of those only rev-vdW-DF2 has dispersion. The cell keeps the untreated lattice, so a modified layer can be strained. Energies have no zero-point, thermal or spin–orbit terms, and none is a barrier."], "members": [{"member": "Cl", "note": "Bonds cut: 2 Ag–Ag and 5 Ag–Cl. It had 1 of its 1 ligand already.", "r²SCAN+rVV10": 2.91, "RPBE": 1.34, "rev-vdW-DF2": 2.4}, {"member": "Br", "note": "Bonds cut: 3 Ag–Ag and 5 Ag–Br. It had 1 of its 1 ligand already.", "r²SCAN+rVV10": 2.62, "RPBE": 0.79, "rev-vdW-DF2": 2.08}], "agreement": {"margin": 0.03, "all methods": {"on_each_member's_sign": {"agree": 2, "disagree": 0}, "on_each_pair's_order": {"agree": 1, "disagree": 0}}, "RPBE against r²SCAN+rVV10": {"on_each_member's_sign": {"agree": 2, "disagree": 0}, "on_each_pair's_order": {"agree": 1, "disagree": 0}, "mean_difference": -1.7, "mean_absolute_difference_as_percent_of_the_mean_size": 61.5, "mean_absolute_difference_in_changes_between_members_as_percent_of_their_mean_size": 89.7}, "rev-vdW-DF2 against r²SCAN+rVV10": {"on_each_member's_sign": {"agree": 2, "disagree": 0}, "on_each_pair's_order": {"agree": 1, "disagree": 0}, "mean_difference": -0.525, "mean_absolute_difference_as_percent_of_the_mean_size": 19.0, "mean_absolute_difference_in_changes_between_members_as_percent_of_their_mean_size": 10.3}}}]}